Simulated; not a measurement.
{"material": "ZrO2 with Mg on 6.25% of the cation sites and compensating vacancies on 3.12% of the O sites, as a (111) film at +2% biaxial strain", "series": ["ZrO2 with n Mg on cation sites and n anion vacancies, in a cell of 32 formula units, as a (111) film at +2% strain: the number n changes", "Fluorite oxides with 2 Mg on cation sites and 2 anion vacancies, in a cell of 32 formula units, as a (111) film at +2% strain: the host changes", "ZrO2 with 2 X on cation sites and 2 anion vacancies, in a cell of 32 formula units, as a (111) film at +2% strain: the element X changes", "ZrO2 with 2 Mg on cation sites and 2 anion vacancies, in a cell of 32 formula units, as a (111) film: the strain changes"], "method": "Plane-wave PAW DFT in our DFT code, with static nuclei, in a neutral periodic cell of 32 formula units, Zr30Mg2O62. Structures were searched with the learned potential PET-MAD, which also proposed the steps, and relaxed on r²SCAN+rVV10's forces at the k-point (¼, ¼, ¼). Values in r²SCAN, PBEsol and LDA are each relaxed again in that functional, on its own lattice, and HSE06's are single points on the r²SCAN+rVV10 structures. Energies, gaps and charges are taken on four k-points that include Γ, after a search for lower electronic states, which also tries spin in the main method, and in the others if the gap is narrow. A gap is between the last filled and the first empty level there, a defect's included. The smooth cutoff is centred at 570 eV, or 510 eV in HSE06. The film is a bulk cell with no surfaces, whose plane is held at this strain from the same composition's stress-free polar phase (positive is tensile). It can stretch and shear out of that plane. The polar phase's long axis is a, its polar and spacer layers alternate along b, and its polar axis is c. Space groups are those of the pure oxides. Each phase was tested for a plateau by relaxing its atoms further, towards 0.001 eV/Å, and then its cell if they moved, and any fall of over 0.5 meV per formula unit was kept. The cations are in one fixed quasi-random arrangement. VASP 6.6.1 repeated the r²SCAN+rVV10 points at (¼, ¼, ¼) and 600 eV. Coordinations are Hoppe's effective ones, with their weighted bond lengths. PET-MAD tried each compensating vacancy or guest anion on each site in turn, separately in each stress-free phase. With several such vacancies that reaches only a few of their arrangements, so a phase's lowest one may lie several to tens of meV per formula unit under the one that is given. The search for the tetragonal phase leans against forms in which Hf and Zr lose their eighth bond, and of two searches for a sevenfold phase, one that keeps it whole is preferred to one that half collapses. Each rival phase is clamped to the same plane, in the lowest of the orientations that fit it best. The polar phase has the film's named orientation, and is listed again in its own lowest one, which is the fair match for its rivals. Lattices are in the first one's axes. The orientations that are tried follow the pure phase's shape and symmetry, so with dopants or vacancies an untried one can lie lower. The other methods keep the main one's orientations, which needn't be their lowest, as the functionals differ in how far they favour a denser one. A phase that wasn't found may last in an orientation that fits less well. Two cells' levels are lined up by the mean electrostatic potential at their O atoms. There is no vibrational, surface or interface energy.", "known_errors": ["The checks against measurements give mean differences, for r²SCAN+rVV10 unless another method is named. Our marks were set beforehand. A value's is in brackets, and changes between compositions or stresses have to be within 50% of their size, with 80% going the right way.", "The polar phase's lattice constants, against measured ones of HfO2 with Ce, Y or Zr and of ZrO2: 0.6% off on 16 values (mark 1%). This met our marks.", "The HSE06 gap, against a film of Hf0.5Zr0.5O2: 6% too high on 1 value (mark 10%). This met our marks.", "The tetragonal phase's energy over the monoclinic's at 0 K, against the heats of that change in hot HfO2 and ZrO2: 28% too high on 2 values (mark 30%); the change is 98% off. This missed our marks.", "Whether the dopants with which one lab found a high remanent polarisation (Y, La, Sr, Ba, Nd, Sm and Er) favour polar over monoclinic HfO2, at 6.25%, more than those with a low one (Al, Ga, In, Mg, Co and Ni): 42 of 42 pairs go the right way. This met our marks. The order within either group wasn't tested.", "Which way HfO2's phases move with more Y, Sr, Ba, Mg or Ce, against experiment: 5 of 6 go the right way. This met our marks. The wrong one is Mg's.", "Other dopants weren't checked, nor the effects of vacancies or strain.", "VASP's r²SCAN+rVV10 differs by 6% on 23 energies (of 36 meV per formula unit on average).", "In undoped crystals, on 33 energies (of 47 meV per formula unit on average), the differences from the RPA are 6% for r²SCAN+rVV10, 33% for r²SCAN, 13% for PBEsol, 35% for LDA and 50% for HSE06.", "A doped cell's stress-free phases are searched twice, the second time harder. So a lower form may remain.", "Another quasi-random arrangement of the dopants changed 84 energies between phases by 24% on average, and 28 meV per formula unit at most."], "doubts": ["Some of these results are doubtful; see the notes after them."], "energy_over_the_monoclinic_phase_meV_per_formula_unit": {"antipolar orthorhombic (Pbca)": {"r²SCAN+rVV10": 8.8, "r²SCAN": 16.7, "PBEsol": 15.9, "HSE06": 19.7, "r²SCAN+rVV10 in VASP": 8.1, "methods_agree_on_the_sign": "yes among these, but there is no value in LDA"}, "tetragonal (P4₂/nmc)": {"r²SCAN+rVV10": -24.6, "r²SCAN": -15.6, "PBEsol": -16.9, "HSE06": -14.6, "r²SCAN+rVV10 in VASP": -25.2, "methods_agree_on_the_sign": "yes among these, but there is no value in LDA"}, "best-oriented polar": {"r²SCAN+rVV10": -20.5, "PBEsol": -12.5, "HSE06": -16.5, "r²SCAN+rVV10 in VASP": -21.3, "methods_agree_on_the_sign": "yes among these, but there is no value in r²SCAN and LDA"}}, "lowest_of_these": {"r²SCAN+rVV10": "tetragonal", "PBEsol": "tetragonal", "HSE06": "best-oriented polar or tetragonal (within 2 meV)", "r²SCAN+rVV10 in VASP": "tetragonal"}, "phases": {"polar orthorhombic (Pca2₁)": {"search": "PET-MAD relaxed 17 starts, of which 17 kept this phase, and r²SCAN+rVV10 refined 1.", "not_found": "In r²SCAN+rVV10 it distorted past our own limits for counting it as that phase, or changed its variant. It ended 0.32 Å rms from the pure polar phase, with 1 atom over 0.7 Å from its sites, and 47% of the way to the tetragonal phase. That end lies at -21.0 meV per formula unit from the monoclinic phase."}, "monoclinic (P2₁/c)": {"search": "PET-MAD relaxed 20 starts, of which 20 kept this phase, and r²SCAN+rVV10 refined 3.", "r²SCAN+rVV10": {"a_b_c_A": [5.15, 5.313, 4.984], "angles_deg": [90.7, 94.7, 90.6], "volume_per_cation_site_A3": 33.97, "by_element": {"Mg": {"coordination": 5.7, "bond_A": 2.111, "bader_charge_e": 1.77}, "Zr": {"coordination": 6.6, "bond_A": 2.134, "bader_charge_e": 2.67}, "O": {"coordination": 3.4, "bond_A": 2.132, "bader_charge_e": -1.35}}, "mean_stress_in_the_plane_GPa": -1.7}, "r²SCAN": {"a_b_c_A": [5.172, 5.319, 4.998], "angles_deg": [90.8, 94.6, 90.6]}, "PBEsol": {"a_b_c_A": [5.138, 5.305, 4.97], "angles_deg": [90.7, 94.7, 90.5]}, "gap_eV": {"r²SCAN+rVV10": 4.04, "r²SCAN": 4.11, "PBEsol": 3.6, "HSE06": 5.16}, "lowest_sites_found": [{"what": "anion vacancy", "bonded_sites": ["Mg", "Zr", "Zr"], "nearest_dopant_A": 2.0, "nearest_vacancy_A": 5.9}, {"what": "anion vacancy", "bonded_sites": ["Mg", "Zr", "Zr"], "nearest_dopant_A": 2.0, "nearest_vacancy_A": 5.9}]}, "antipolar orthorhombic (Pbca)": {"search": "PET-MAD relaxed 22 starts, of which 22 kept this phase, and r²SCAN+rVV10 refined 4.", "r²SCAN+rVV10": {"a_b_c_A": [5.171, 5.09, 5.259], "angles_deg": [90.2, 91.3, 92.9], "volume_per_cation_site_A3": 34.55, "by_element": {"Mg": {"coordination": 5.6, "bond_A": 2.143, "bader_charge_e": 1.77}, "Zr": {"coordination": 6.6, "bond_A": 2.154, "bader_charge_e": 2.68}, "O": {"coordination": 3.4, "bond_A": 2.153, "bader_charge_e": -1.35}}, "mean_stress_in_the_plane_GPa": 7.2}, "r²SCAN": {"a_b_c_A": [5.184, 5.104, 5.271], "angles_deg": [90.2, 91.3, 92.9]}, "PBEsol": {"a_b_c_A": [5.158, 5.079, 5.248], "angles_deg": [90.2, 91.3, 92.9]}, "gap_eV": {"r²SCAN+rVV10": 4.02, "r²SCAN": 4.04, "PBEsol": 3.54, "HSE06": 5.14}, "lowest_sites_found": [{"what": "anion vacancy", "bonded_sites": ["Mg", "Zr", "Zr"], "nearest_dopant_A": 2.1, "nearest_vacancy_A": 4.8}, {"what": "anion vacancy", "bonded_sites": ["Mg", "Zr", "Zr"], "nearest_dopant_A": 2.1, "nearest_vacancy_A": 4.8}]}, "tetragonal (P4₂/nmc)": {"search": "PET-MAD relaxed 19 starts, of which 19 kept this phase, and r²SCAN+rVV10 refined 4.", "r²SCAN+rVV10": {"a_b_c_A": [5.21, 5.112, 5.117], "angles_deg": [91.6, 92.4, 92.1], "volume_per_cation_site_A3": 34.0, "by_element": {"Mg": {"coordination": 4.8, "bond_A": 2.05, "bader_charge_e": 1.77}, "Zr": {"coordination": 6.6, "bond_A": 2.153, "bader_charge_e": 2.69}, "O": {"coordination": 3.4, "bond_A": 2.151, "bader_charge_e": -1.36}}, "mean_stress_in_the_plane_GPa": 4.1, "rms_shift_from_the_pure_phase_A": 0.27, "share_of_Hf_and_Zr_with_eight_bonds_of_those_that_vacancies_allow": 0.44}, "r²SCAN": {"a_b_c_A": [5.228, 5.122, 5.128], "angles_deg": [91.6, 92.4, 92.2]}, "PBEsol": {"a_b_c_A": [5.192, 5.101, 5.107], "angles_deg": [91.5, 92.5, 92.2]}, "gap_eV": {"r²SCAN+rVV10": 4.33, "r²SCAN": 4.35, "PBEsol": 3.83, "HSE06": 5.45}, "lowest_sites_found": [{"what": "anion vacancy", "bonded_sites": ["Mg", "Zr", "Zr", "Zr"], "nearest_dopant_A": 2.1, "nearest_vacancy_A": 5.8}, {"what": "anion vacancy", "bonded_sites": ["Mg", "Zr", "Zr", "Zr"], "nearest_dopant_A": 2.1, "nearest_vacancy_A": 5.8}]}, "best-oriented polar": {"search": "PET-MAD relaxed 22 starts, of which 21 kept this phase, and r²SCAN+rVV10 refined 4.", "r²SCAN+rVV10": {"a_b_c_A": [5.26, 5.125, 5.094], "angles_deg": [91.7, 92.1, 91.4], "volume_per_cation_site_A3": 34.28, "by_element": {"Mg": {"coordination": 5.1, "bond_A": 2.072, "bader_charge_e": 1.76}, "Zr": {"coordination": 6.4, "bond_A": 2.142, "bader_charge_e": 2.69}, "O": {"coordination": 3.3, "bond_A": 2.14, "bader_charge_e": -1.36}}, "mean_stress_in_the_plane_GPa": 3.3}, "PBEsol": {"a_b_c_A": [5.244, 5.115, 5.084], "angles_deg": [91.6, 92.1, 91.5]}, "gap_eV": {"r²SCAN+rVV10": 4.23, "PBEsol": 3.73, "HSE06": 5.34}}, "non-polar orthorhombic (Pbcn)": {"not_found": "It wasn't found without stress, so it wasn't tried as a film."}}, "r²SCAN+rVV10_structure_of_the_polar_start's_end": {"cell_A": [[10.487, -0.121, -0.156], [-0.201, 10.216, -0.156], [-0.201, -0.121, 10.241]], "fractional_positions": {"Mg": "0.0113 0.0030 0.0137; 0.2261 0.5384 0.2441", "Zr": "0.0315 0.0110 0.5016; 0.9920 0.2406 0.2415; 0.9944 0.2620 0.7684; 0.0100 0.5119 0.0126; 0.9954 0.5165 0.5155; 0.9922 0.7502 0.2607; 0.9835 0.7645 0.7762; 0.2358 0.0118 0.2493; 0.2362 0.9779 0.7708; 0.2372 0.2358 0.9903; 0.2933 0.2179 0.5197; 0.2304 0.5038 0.7435; 0.2565 0.7392 0.0002; 0.2624 0.7350 0.4945; 0.4960 0.0115 0.0128; 0.5345 0.0041 0.5067; 0.5108 0.2436 0.2721; 0.4922 0.2677 0.7802; 0.5057 0.5176 0.0047; 0.5103 0.5065 0.4951; 0.4878 0.7451 0.2602; 0.4818 0.7423 0.7512; 0.7423 0.0085 0.2433; 0.7361 0.9882 0.7777; 0.7579 0.2419 0.9956; 0.7860 0.2339 0.5026; 0.7349 0.5037 0.2518; 0.7358 0.5085 0.7502; 0.7578 0.7470 0.0075; 0.7647 0.7479 0.5044", "O": "0.1353 0.1382 0.1274; 0.1349 0.1564 0.3807; 0.1839 0.1023 0.6248; 0.1031 0.1282 0.8731; 0.1106 0.3925 0.1531; 0.0910 0.3852 0.6335; 0.1462 0.3801 0.8869; 0.1301 0.6572 0.1272; 0.1060 0.6167 0.3795; 0.1417 0.6343 0.6261; 0.1046 0.6226 0.8765; 0.0690 0.9090 0.1806; 0.1818 0.8944 0.4090; 0.0712 0.8945 0.6642; 0.1420 0.8726 0.9088; 0.3816 0.1484 0.1362; 0.3859 0.0953 0.3845; 0.4369 0.1316 0.6296; 0.3511 0.1142 0.8829; 0.3997 0.3529 0.4013; 0.3325 0.3478 0.6772; 0.3984 0.3577 0.9384; 0.3827 0.6165 0.1251; 0.3587 0.6089 0.3729; 0.3891 0.6033 0.6246; 0.3564 0.6124 0.8758; 0.3284 0.8681 0.1522; 0.4333 0.8398 0.4261; 0.3233 0.8418 0.6619; 0.3980 0.8637 0.9016; 0.6363 0.1436 0.1303; 0.6324 0.1340 0.3796; 0.6879 0.1117 0.6216; 0.5994 0.1306 0.8828; 0.5605 0.4025 0.1647; 0.6644 0.3832 0.4024; 0.5780 0.3953 0.6557; 0.6471 0.3881 0.9002; 0.6365 0.6389 0.1309; 0.6090 0.6325 0.3767; 0.6398 0.6361 0.6269; 0.6059 0.6386 0.8780; 0.5676 0.9080 0.1743; 0.6821 0.8962 0.4115; 0.5745 0.8935 0.6720; 0.6486 0.8962 0.9337; 0.8808 0.1127 0.1147; 0.8812 0.1048 0.3685; 0.9371 0.1435 0.6109; 0.8472 0.1395 0.8546; 0.8312 0.3538 0.1609; 0.9404 0.3537 0.4019; 0.8373 0.3710 0.6515; 0.9020 0.3705 0.9118; 0.8876 0.6086 0.1366; 0.8518 0.6069 0.3880; 0.8899 0.6219 0.6421; 0.8545 0.6220 0.8881; 0.8221 0.8428 0.1784; 0.9336 0.8428 0.4309; 0.8247 0.8550 0.6695; 0.8907 0.8760 0.9121"}}, "notes_on_the_results": {"doubts": ["In LDA the stress-free polar phase wasn't kept, so it has no film.", "The cell that is listed as tetragonal is so only on average. It has distorted with the cell's own period, and only 44% of the Hf and Zr that could have eight bonds keep them. An undistorted tetragonal phase would lie higher.", "The cell that is listed as the best-oriented polar phase is strongly distorted, and lies 37% of the way to the tetragonal phase.", "In r²SCAN, the best-oriented polar phase distorted past our own limits for counting it as that phase. It ended 0.32 Å rms from the pure polar phase, with 2 atoms over 0.7 Å from its sites, and 47% of the way to the tetragonal phase."]}, "run_times": ["one phase's search with PET-MAD, and its r²SCAN+rVV10 relaxations in our DFT code, 10 runs (94 atoms): 990 to 9,045 s each on 4 vCPUs (AMD EPYC).", "tighter r²SCAN+rVV10 relaxations of the phases in our DFT code, 5 runs (94 atoms): 45 to 329 s each on 8 vCPUs (AMD EPYC 9755, Intel Xeon, Intel Xeon 6975P-C).", "one phase's r²SCAN+rVV10 relaxations in our DFT code as a clamped film, with starts and steps from PET-MAD, 5 runs (94 atoms): 286 to 612 s each on 8 vCPUs (AMD EPYC 9755, Intel Xeon).", "r²SCAN+rVV10 single points in our DFT code, with a search for lower electronic states and Bader charges (94 atoms): 745 s on 8 vCPUs (AMD EPYC 9755).", "the phases, bands and saddle relaxed again in r²SCAN, in our DFT code, with steps from PET-MAD (94 atoms): 239 s on 8 vCPUs (AMD EPYC 9755).", "tighter r²SCAN relaxations of the phases in our DFT code (94 atoms): 139 s on 8 vCPUs (AMD EPYC 9755).", "r²SCAN single points in our DFT code, with a search for lower electronic states (94 atoms): 211 s on 8 vCPUs (AMD EPYC 9755).", "the phases, bands and saddle relaxed again in PBEsol, in our DFT code, with steps from PET-MAD (94 atoms): 151 s on 8 vCPUs (AMD EPYC 9755).", "tighter PBEsol relaxations of the phases in our DFT code (94 atoms): 205 s on 8 vCPUs (AMD EPYC 9755).", "PBEsol single points in our DFT code, with a search for lower electronic states (94 atoms): 59 s on 8 vCPUs (AMD EPYC 9755).", "the phases, bands and saddle relaxed again in LDA, in our DFT code, with steps from PET-MAD (94 atoms): 70 s on 8 vCPUs (AMD EPYC 9755).", "HSE06 single points in our DFT code, with a search for lower electronic states (94 atoms): 29 s on one H100."]}